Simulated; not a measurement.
{"formula": "MgNiSn3", "space_group": "Cmmm", "property": "relaxed structure and formation energy", "method": {"name": "r²SCAN", "program": "dft", "known_error": "On alloys and other crystals with few anions or none in our tests, it missed measured formation enthalpies by 0.05 eV per atom and volumes by 1.5% on average. Its competing phases and elements may have used any of our builds. Put on one zero, their energies agreed within 0.13 meV per atom in nine of ten, but about one magnetic run in fifty ended in another state."}, "notes": ["The values with spin–orbit coupling rest on a further run, with no atom moved. All the others leave it out.", "The hull is built from a list of measured and predicted phases of these elements, in the same method. Most of those were relaxed by a learned potential and then loosely by DFT, which in a few left the potential's cell as it was.", "In our tests the cohesive energies of 22 transition metals missed by 0.4 eV per atom on average, and a compound carries its elements' errors in proportion.", "The states at the Fermi level are averaged over about 0.1 eV.", "A label such as Sn1 counts that element's sites, in the structure's order.", "The formation energy is relative to hcp Mg, ferromagnetic fcc Ni and grey Sn.", "Our list of phases has no other structure of this formula, so none was compared.", "r²SCAN puts grey tin, the reference for Sn, about 0.1 eV per atom too far below white tin, the metal (against the real difference in Mehl et al., arXiv:2010.07168). So a metal's formation energy can be about 0.1 eV too high for each Sn atom, as our fit to measured intermetallics also finds, with a wide scatter. That changes its energy above the hull only where elemental Sn is a competing phase."], "values": {"formation_energy_eV_per_atom": 0.006, "energy_above_hull_meV_per_atom": 171, "cohesive_energy_eV_per_atom": 3.22, "band_gap_eV": 0.0, "states_at_fermi_level_per_eV_per_atom": 0.33, "unenhanced_sommerfeld_coefficient_mJ_per_K2_per_mol_of_atoms": 0.77, "density_g_per_cm3": 6.3, "volume_Å3_per_atom": 23.14, "magnetic_order": "none", "formation_energy_with_spin_orbit_eV_per_atom": 0.008, "band_gap_with_spin_orbit_eV": 0.0, "states_at_fermi_level_with_spin_orbit_per_eV_per_atom": 0.32, "dimensions_of_bonding": 3, "is_polar": false, "nearest_neighbours_Å": {"Ni–Sn": 2.44, "Mg–Sn": 3.26}, "neighbours": {"Mg": "8 Sn (2 at 3.26, 2 at 3.27 and 4 at 3.35 Å) and 4 Ni at 3.29 Å [2 more Sn at 3.77 Å]", "Ni": "5 Sn (1 at 2.44, 2 at 2.53 and 2 at 2.54 Å) and 4 Mg at 3.29 Å", "Sn1": "2 Ni at 2.54 Å (119° apart), 5 Sn (1 at 2.89 and 4 at 3.09 Å) and 2 Mg at 3.27 Å", "Sn2": "2 Ni at 2.53 Å (119° apart), 5 Sn (1 at 2.92 and 4 at 3.09 Å) and 2 Mg at 3.26 Å", "Sn3": "1 Ni at 2.44 Å, 2 Sn at 2.82 Å and 4 Mg at 3.35 Å [2 more Mg at 3.77 Å]"}, "lowest_mixture_of_other_formulas": [{"formula": "MgNiSn", "space_group": "Pnma", "share_of_atoms": 0.6, "formation_energy_eV_per_atom": -0.274, "structure_is_from": "Alexandria"}, {"formula": "Sn", "share_of_atoms": 0.4}], "energy_above_that_mixture_meV_per_atom": 171}, "structure": {"cell": {"a": 4.366, "b": 24.291, "c": 4.364}, "sites": [["Mg", "4i", 0, 0.16, 0], ["Ni", "4j", 0, 0.3872, 0.5], ["Sn", "4i", 0, 0.4404, 0], ["Sn", "4j", 0, 0.0601, 0.5], ["Sn", "4j", 0, 0.2868, 0.5]], "relaxed_in": "r²SCAN", "before_relaxation": {"source": "a guess, made by putting other elements into a known structure and scaling its cell", "space_group": "Cmmm", "cell": {"a": 4.39, "b": 23.293, "c": 4.365}, "sites": [["Mg", "4i", 0, 0.1685, 0], ["Ni", "4j", 0, 0.3896, 0.5], ["Sn", "4i", 0, 0.44, 0], ["Sn", "4j", 0, 0.0606, 0.5], ["Sn", "4j", 0, 0.2863, 0.5]]}}, "notes_on_the_results": {"notes": ["DFT reaches this structure both by itself and after a learned potential has taken the relaxation's first steps. No distortion of lower symmetry was looked for, except any that an order of spins or orbitals brings, so the crystal may be unstable against one.", "No lower state came from starting with parallel or opposed spins."]}, "run_times": {"relaxation_and_ground_state": ["The learned potential PET-OMat, first guess at the structure, which DFT may not use (10 atoms): 12 s on 4 vCPUs (AMD EPYC).", "r²SCAN single point, 8 runs (10 atoms): from 12 s (160 k-points, light settings) to 28 s (160 k-points, spin-polarised, light settings) on 4 vCPUs (AMD EPYC), summing to 2.4 min.", "r²SCAN single point, 5 runs (20 atoms, spin-polarised, light settings): from 12 s to 19 s (both of those: 144 k-points) on 16 vCPUs, summing to 71 s.", "r²SCAN relaxation, 2 runs (10 atoms): 15 s (168 k-points, 7 steps) and 17 s (495 k-points, 4 steps) on 16 vCPUs (AMD EPYC).", "r²SCAN relaxation (10 atoms, 72 k-points, 6 steps): 17 s on 4 vCPUs (AMD EPYC).", "r²SCAN single point with band energies (10 atoms, 243 k-points, bands at 177 k-points): 8 s on 16 vCPUs (AMD EPYC).", "r²SCAN single point with density of states (10 atoms, 100 k-points, 800-point k-mesh for the density of states): 8 s on 16 vCPUs (AMD EPYC).", "r²SCAN+SOC single point with density of states (10 atoms, 100 k-points, 800-point k-mesh for the density of states): 26 s on 16 vCPUs (AMD EPYC).", "Together these used 50 vCPU-minutes."]}}